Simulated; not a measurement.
{"formula": "Fr2KMnF6", "space_group": "I4/mmm", "property": "band gap", "method": {"name": "HSE06, without phonons or spin–orbit coupling, but for the values that name the coupling", "program": "dft", "known_error": "In our tests on 44 magnetic insulators of 3d metals, HSE06 missed the measured gap, mostly an edge of absorption, by 0.7 eV on average, and was usually too wide."}, "notes": ["The least direct gap is taken within one spin.", "Excitations within a partly filled d shell can absorb light far below this gap.", "That is with the moments along c, and is only an estimate, since a magnet's band edges may be other states in the two methods.", "Coordinates of k are in the reciprocal axes of the conventional cell.", "The remaining notes are on the crystal's structure and ground state.", "Nearly all the compounds of Fr from which the hull is built are copies of like elements' compounds, so a missing competing phase is likelier than usual.", "r²SCAN+U can choose the wrong magnetic order, or give one to a crystal that really has none."], "caution": "The crystal's structure or ground state is in some doubt; see the notes after the results.", "structure": {"cell": {"a": 6.37, "c": 9.421}, "sites": [["Fr", "4d", 0, 0.5, 0.25], ["K", "2a", 0, 0, 0], ["Mn", "2b", 0, 0, 0.5], ["F", "4e", 0, 0, 0.2754], ["F", "8h", 0.2915, 0.2915, 0]], "relaxed_in": "r²SCAN+U (U = 1.7 eV on Mn)", "starting_structure": "a guess, made by putting other elements into another crystal's structure, with its cell estimated from like compounds, by learned potentials and a fit to DFT's volumes"}, "values": {"band_gap_eV": 3.58, "gap_type": "indirect, but nearly direct", "valence_top_at": "zone-boundary point k = (0.5, 0, 0.5)", "conduction_bottom_at": "zone-boundary point k = (0.5, 0.5, 0)", "least_direct_gap_eV": 3.61, "least_direct_gap_at": "zone-boundary point k = (0.5, 0.5, 0.5)", "band_gap_with_spin_orbit_eV": 3.58, "sizes_of_the_largest_moments_within_atomic_spheres_μB": {"Mn": 3.31}}, "ground_state": {"method": "r²SCAN+U", "program": "dft", "energy_above_hull_meV_per_atom": 0, "band_gap_eV": 1.76, "band_gap_with_spin_orbit_eV": 1.76, "magnetic_order": "ferromagnetic", "kind_of_order_is_decided_in_this_method": false}, "notes_on_the_results": {"notes": ["Both edges belong to the majority spin.", "Spin–orbit coupling doesn't change the gap in r²SCAN+U on this structure, and so is taken not to change HSE06's.", "The remaining notes are on the crystal's structure and ground state.", "The magnetic order is undecided, since the lowest states are too close to rank with confidence."]}, "run_times": {"this_property": ["HSE06 single point with band energies (10 atoms, 75 k-points, bands at 5 k-points, spin-polarised): 37 s on 32 vCPUs (Intel Xeon)."]}}